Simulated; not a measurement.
{"formula": "La8Rh2Ir3", "space_group": "C2/m", "property": "Bader charges", "method": {"name": "r²SCAN, with Bader's analysis of the density", "program": "our DFT code", "known_error": "In our tests on over 100 crystals, our DFT code's and VASP's mean charges of an element differed by 0.01 e in the median, and by about 0.3 e at most, in perchlorates, where our DFT code's match a calculation with all the electrons."}, "notes": ["Sites are numbered by element in the order of the structure's list, and are given only where an element's atoms differ by 0.05 e or more.", "A Bader charge is not an oxidation state: in a salt it's usually smaller, and in an alloy it also counts how the atoms share the space.", "Our own script averages the atoms' charges, and gives any maximum of the density on a bond between two like atoms of a non-metal or metalloid to those atoms.", "Electrons between the atoms, as in an electride, count as an atom's unless the density has a maximum there.", "The values leave out spin–orbit coupling."], "values": {"mean_charges_e": {"La": 1.19, "Rh": -1.8, "Ir": -1.98}, "charges_of_unlike_sites_e": {"La1": 1.21, "La2": 1.1, "La3": 1.23, "Ir1": -1.79, "Ir2": -2.07}, "mean_basin_volumes_Å3": {"La": 28.7, "Rh": 34.5, "Ir": 34.6}}, "structure": {"cell": {"a": 13.266, "b": 8.502, "c": 7.135, "beta": 90.18}, "sites": [["La", "4i", 0.1136, 0, 0.6694], ["La", "4i", 0.3839, 0, 0.3323], ["La", "8j", 0.1278, 0.2457, 0.1638], ["Rh", "4i", 0.2522, 0, 0.0091], ["Ir", "2a", 0, 0, 0], ["Ir", "4h", 0, 0.2584, 0.5]], "relaxed_in": "r²SCAN", "starting_structure": "a calculated one from the Alexandria database"}, "ground_state": {"method": "r²SCAN", "program": "our DFT code", "energy_above_hull_meV_per_atom": 31, "magnetic_order": "none"}, "run_times": {"this_property": ["Our DFT code, r²SCAN single point with Bader charges (13 atoms, 240 k-points): 27 s on 16 vCPUs (AMD EPYC)."]}}